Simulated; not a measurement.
{"formula": "Cd2Ru(CN)6", "space_group": "P-31m", "property": "phonon spectrum", "method": {"name": "harmonic phonons by finite displacements in r²SCAN", "program": "The DFT code for the forces and phonopy 4.13 for the interpolation, with our own scripts for the force constants and sums", "known_error": "In our tests of r²SCAN on insulators without moments, the highest optical frequency at Γ, without any longitudinal shift, was typically 1.3% from the measured one (91 crystals) and the entropy at 298 K 1.2% (62), with nine in ten within about 6 and 4%, but one soft polar mode was 30% too low."}, "notes": ["The force constants are from frozen waves at 4 distinct wavevectors, on a superlattice that is at least 12 Å across.", "The LO–TO splitting is from Born charges and ε∞ found by perturbation theory with r²SCAN.", "The sums over the modes are given whether or not the crystal survives to each temperature, and leave out anharmonicity and thermal expansion.", "An instability between the calculated wavevectors could be missed, as could a weak one to a uniform strain.", "The Debye temperature is that of a Debye spectrum with the same mean frequency, and can lie far from the usual one, which rests on the sound waves.", "The dispersion's lines are in the reciprocal axes of the conventional cell, and run from Γ up to the wave that doubles the primitive cell. A point with * is interpolated, which is least sure for the lowest branches, and can make a real mode imaginary. At ζ = 0 the longitudinal modes have their shift for that direction.", "The remaining notes are on the crystal's structure and ground state.", "The gap in r²SCAN is typically 20 to 30% too narrow, by our tests."], "values": {"has_imaginary_modes": false, "highest_frequency_cm-1": 2167, "optical_frequencies_at_gamma_cm-1": [70, 104, 104, 105, 105, 133, 143, 143, 160, 160, 170, 182, 184, 184, 238, 248, 248, 332, 345, 345, 378, 412, 412, 427, 467, 488, 488, 502, 502, 510, 510, 527, 529, 570, 589, 589, 2053, 2053, 2061, 2084, 2084, 2167], "frequencies_at_zone_boundary_cm-1": {"L": [48, 57, 70, 76, 83, 86, 100, 128, 130, 142, 151, 161, 162, 166, 174, 188, 200, 254, 254, 258, 324, 348, 349, 374, 415, 416, 445, 463, 479, 489, 499, 503, 504, 510, 521, 521, 573, 590, 597, 2051, 2060, 2073, 2084, 2109, 2165], "M": [54, 66, 73, 75, 83, 95, 119, 119, 130, 141, 142, 156, 171, 179, 186, 186, 193, 235, 258, 280, 298, 354, 362, 366, 416, 440, 449, 465, 474, 484, 495, 499, 504, 505, 520, 522, 569, 591, 602, 2051, 2063, 2082, 2087, 2090, 2165], "A": [58, 58, 72, 72, 75, 88, 122, 122, 128, 128, 132, 170, 170, 182, 200, 200, 209, 250, 250, 266, 272, 348, 348, 412, 439, 439, 452, 461, 471, 471, 497, 497, 502, 502, 510, 523, 577, 589, 589, 2060, 2060, 2076, 2076, 2116, 2165]}, "dispersion_cm-1": {"(ζ, 0, 0)": {"ζ = 0": [0, 0, 0, 70, 104, 104, 105, 122, 133, 143, 143, 160, 166, 170, 182, 184, 184, 238, 248, 268, 332, 345, 345, 378, 412, 414, 427, 467, 488, 488, 502, 503, 510, 510, 527, 529, 570, 589, 602, 2053, 2061, 2084, 2084, 2092, 2167], "ζ = 1/4*": [32, 50, 66, 72, 92, 99, 109, 112, 125, 146, 146, 162, 171, 176, 179, 187, 195, 221, 263, 271, 316, 350, 356, 371, 415, 421, 436, 468, 484, 489, 498, 501, 504, 509, 523, 525, 570, 590, 602, 2054, 2059, 2084, 2085, 2091, 2166], "ζ = 1/2": [54, 66, 73, 75, 83, 95, 119, 119, 130, 141, 142, 156, 171, 179, 186, 186, 193, 235, 258, 280, 298, 354, 362, 366, 416, 440, 449, 465, 474, 484, 495, 499, 504, 505, 520, 522, 569, 591, 602, 2051, 2063, 2082, 2087, 2090, 2165]}, "(ζ, ζ, 0)": {"ζ = 0": [0, 0, 0, 70, 104, 104, 105, 122, 133, 143, 143, 160, 166, 170, 182, 184, 184, 238, 248, 268, 332, 345, 345, 378, 412, 414, 427, 467, 488, 488, 502, 503, 510, 510, 527, 529, 570, 589, 602, 2053, 2061, 2084, 2084, 2092, 2167], "ζ = 1/3*": [54, 70, 70, 80, 80, 112, 112, 114, 135, 140, 140, 145, 162, 190, 190, 190, 227, 233, 233, 287, 287, 360, 360, 364, 434, 434, 434, 466, 483, 483, 499, 499, 505, 505, 505, 521, 569, 597, 597, 2052, 2070, 2070, 2091, 2091, 2164], "ζ = 1/2": [54, 66, 73, 75, 83, 95, 119, 119, 130, 141, 142, 156, 171, 179, 186, 186, 193, 235, 258, 280, 298, 354, 362, 366, 416, 440, 449, 465, 474, 484, 495, 499, 504, 505, 520, 522, 569, 591, 602, 2051, 2063, 2082, 2087, 2090, 2165]}, "(0, 0, ζ)": {"ζ = 0": [0, 0, 0, 70, 104, 104, 105, 105, 141, 143, 143, 160, 160, 182, 184, 184, 209, 238, 248, 248, 332, 345, 345, 378, 412, 412, 430, 467, 488, 488, 502, 502, 510, 510, 527, 529, 576, 589, 589, 2053, 2053, 2084, 2084, 2114, 2167], "ζ = 1/4*": [38, 38, 60, 73, 83, 83, 117, 117, 138, 138, 138, 168, 168, 182, 189, 189, 209, 245, 249, 249, 305, 346, 346, 398, 422, 422, 438, 466, 485, 485, 500, 500, 504, 504, 520, 525, 577, 589, 589, 2056, 2056, 2081, 2081, 2115, 2166], "ζ = 1/2": [58, 58, 72, 72, 75, 88, 122, 122, 128, 128, 132, 170, 170, 182, 200, 200, 209, 250, 250, 266, 272, 348, 348, 412, 439, 439, 452, 461, 471, 471, 497, 497, 502, 502, 510, 523, 577, 589, 589, 2060, 2060, 2076, 2076, 2116, 2165]}}, "density_of_states": {"bin_width_cm-1": 200, "percent_of_modes": [36, 17, 33, 1, 0, 0, 0, 0, 0, 0, 13]}, "mean_frequency_cm-1": 541, "mean_frequency_by_element_cm-1": {"Cd": 108, "Ru": 239, "C": 729, "N": 549}, "debye_temperature_of_the_mean_frequency_K": 1039, "widest_gap_cm-1": 1446, "branch_groups": [{"branches": 21, "range_cm-1": [0, 332], "kinetic_energy_percent": {"N": 46, "Cd": 28, "C": 16}}, {"branches": 6, "range_cm-1": [345, 452], "kinetic_energy_percent": {"C": 49, "N": 44}}, {"branches": 9, "range_cm-1": [460, 529], "kinetic_energy_percent": {"C": 70, "N": 29}}, {"branches": 1, "range_cm-1": [569, 577], "kinetic_energy_percent": {"C": 71, "Ru": 19}}, {"branches": 2, "range_cm-1": [589, 602], "kinetic_energy_percent": {"C": 70, "Ru": 17, "N": 12}}, {"branches": 5, "range_cm-1": [2048, 2116], "kinetic_energy_percent": {"C": 56, "N": 44}}, {"branches": 1, "range_cm-1": [2163, 2167], "kinetic_energy_percent": {"C": 58, "N": 42}}], "zero_point_energy_meV_per_atom": 100.7, "vibrational_free_energy_meV_per_atom": {"50 K": 100, "100 K": 98, "200 K": 87, "298 K": 70, "600 K": -18, "1000 K": -185}, "vibrational_entropy_J_per_K_mol_atoms": {"50 K": 2.1, "100 K": 6.3, "200 K": 14.2, "298 K": 20.6, "600 K": 34.2, "1000 K": 45.4}, "isochoric_heat_capacity_J_per_K_mol_atoms": {"50 K": 4.0, "100 K": 8.5, "200 K": 14.5, "298 K": 17.6, "600 K": 21.0, "1000 K": 22.8}, "isochoric_specific_heat_at_298_K_J_per_g_K": 0.546, "mean_on_site_force_constant_N_per_m": {"Cd": 101, "Ru": 574, "C": 689, "N": 602}, "rms_displacement_along_one_axis_at_298_K_Å": {"Cd": 0.107, "Ru": 0.087, "C": 0.106, "N": 0.132}, "rms_displacement_along_one_axis_at_0_K_Å": {"Cd": 0.042, "Ru": 0.037, "C": 0.062, "N": 0.072}, "rms_displacement_by_axis_at_298_K_Å": {"Cd": {"c": 0.114, "perpendicular to c": 0.103}, "Ru": {"c": 0.078, "perpendicular to c": 0.092}, "C": {"c": 0.101, "perpendicular to c": 0.109}, "N": {"c": 0.129, "perpendicular to c": 0.133}}}, "structure": {"cell": {"a": 6.355, "c": 6.623}, "sites": [["Cd", "2c", "1/3", "2/3", 0], ["Ru", "1b", 0, 0, 0.5], ["C", "6k", 0.2494, 0, 0.3155], ["N", "6k", 0.3846, 0, 0.1949]], "relaxed_in": "r²SCAN", "starting_structure": "a calculated one from the Open Quantum Materials Database"}, "ground_state": {"method": "r²SCAN", "program": "dft", "energy_above_hull_meV_per_atom": 133, "magnetic_order": "none"}, "notes_on_the_results": {"notes": ["The optical frequencies at Γ are without the shift of the longitudinal modes, which takes none above the highest.", "The zone's boundary is listed only where a wave doubles the cell. The softest mode there has 63% of its kinetic energy on Cd, 15% on Ru and 13% on N. Cd moves furthest."]}, "run_times": {"this_property": ["r²SCAN single point (15 atoms, 96 k-points): 14 s on 4 vCPUs (AMD EPYC).", "r²SCAN single point, 44 runs: from 7 s (15 atoms, 96 k-points) to 22 s (30 atoms, 48 k-points) on 16 vCPUs (AMD EPYC), summing to 11 min.", "r²SCAN DFPT permittivity and Born charges with their ground state (15 atoms, 4×4×4 k-mesh, further k-points of its own for the field's response): 13 s on 16 vCPUs (AMD EPYC).", "phonopy, phonon spectrum and thermal properties from given force constants (15 atoms): 4 s on 4 vCPUs (AMD EPYC).", "phonopy, phonon density of states from given force constants (15 atoms): 3 s on 4 vCPUs (AMD EPYC).", "phonopy, phonon dispersion from given force constants (15 atoms): 1 s on 4 vCPUs (AMD EPYC).", "Together these used 3.1 vCPU-hours."]}}